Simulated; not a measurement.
{"formula": "MgTiPt4Zn2", "space_group": "P4/mmm", "property": "Bader charges", "method": {"name": "r²SCAN, with Bader's analysis of the density", "program": "our DFT code", "known_error": "In our tests on over 100 crystals, our DFT code's and VASP's mean charges of an element differed by 0.01 e in the median, and by about 0.3 e at most, in perchlorates, where our DFT code's match a calculation with all the electrons."}, "notes": ["Sites are numbered by element in the order of the structure's list, and are given only where an element's atoms differ by 0.05 e or more.", "A Bader charge is not an oxidation state: in a salt it's usually smaller, and in an alloy it also counts how the atoms share the space.", "Our own script averages the atoms' charges, and gives any maximum of the density on a bond between two like atoms of a non-metal or metalloid to those atoms.", "Electrons between the atoms, as in an electride, count as an atom's unless the density has a maximum there.", "The values leave out spin–orbit coupling."], "values": {"mean_charges_e": {"Mg": 1.64, "Ti": 1.65, "Pt": -1.1, "Zn": 0.55}, "charges_of_unlike_sites_e": {"Zn1": 0.61, "Zn2": 0.5}, "mean_basin_volumes_Å3": {"Mg": 4.9, "Ti": 8.9, "Pt": 20.8, "Zn": 10.8}}, "structure": {"cell": {"a": 4.547, "c": 5.739}, "sites": [["Mg", "1a", 0, 0, 0], ["Ti", "1d", 0.5, 0.5, 0.5], ["Pt", "4i", 0, 0.5, 0.2509], ["Zn", "1b", 0, 0, 0.5], ["Zn", "1c", 0.5, 0.5, 0]], "relaxed_in": "r²SCAN", "starting_structure": "a calculated one from the Open Quantum Materials Database"}, "ground_state": {"method": "r²SCAN", "program": "our DFT code", "energy_above_hull_meV_per_atom": 32, "magnetic_order": "none"}, "run_times": {"this_property": ["Our DFT code, r²SCAN single point with Bader charges (8 atoms, 720 k-points): 26 s on 4 vCPUs (AMD EPYC)."]}}